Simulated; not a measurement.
{"formula": "BiCuO2", "space_group": "R-3m", "property": "refractive index and optical absorption", "method": {"name": "r²SCAN by independent particles, moved to HSE06's gap, without excitons, local fields, phonons or spin–orbit coupling", "program": "dft", "known_error": "In our tests on 54 crystals with direct gaps over 1.2 eV, it missed the refractive index measured below the gap by 3% on average, while Abbe numbers were about a quarter too high, and absorption near the edge was often only half the measured."}, "notes": ["If p, d or f levels of Bi form a band edge, spin–orbit coupling mixes them, which can brighten a weak or forbidden transition, though not one that parity forbids, and can shrink the spread between polarisations.", "The onsets share the error of HSE06's gap. In our tests on 56 compounds of Tl, Pb or Bi, HSE06 without spin–orbit coupling missed the measured gap by 0.5 eV on average, and was usually too wide.", "The remaining notes are on the crystal's structure and ground state.", "r²SCAN binds monovalent Cu in oxides too weakly against divalent Cu and the metal, by about 0.1 eV for each Cu atom in our test against measurement. So it makes Cu₂O unstable against CuO and Cu, though the real one is stable.", "r²SCAN puts Cu's and Ag's filled d levels too high, so such a compound's gap is typically 0.8 to 1.5 eV too narrow, and can close.", "With spin–orbit coupling a gap in r²SCAN is usually too narrow, so it needn't be nearer the real one than the gap without."], "caution": "Some of these results are doubtful; see the notes after them.", "values": {"refractive_index_at_long_wavelengths": 2.31, "electronic_permittivity": 5.35, "refractive_index_at_589_nm": 2.44, "refractive_index_at_589_nm_by_polarisation": {"across c": 2.51, "along c": 2.3}, "birefringence_at_long_wavelengths": 0.159, "birefringence_at_589_nm": 0.206, "abbe_number": null, "onset_of_direct_absorption_at_1_per_μm_eV": 3.01, "onset_above_band_gap_eV": 1.34, "onset_of_direct_absorption_at_10_per_μm_eV": 3.7, "direct_absorption_at_589_nm_per_μm": 0, "efficiency_of_an_ideal_solar_cell_0.5_μm_thick_by_direct_absorption_percent": 2.1}, "structure": {"cell": {"a": 3.719, "c": 17.231}, "sites": [["Bi", "3a", 0, 0, 0], ["Cu", "3b", 0, 0, 0.5], ["O", "6c", 0, 0, 0.3955]], "relaxed_in": "r²SCAN", "starting_structure": "a calculated one from the Alexandria database"}, "ground_state": {"method": "r²SCAN", "program": "dft", "energy_above_hull_meV_per_atom": 141, "magnetic_order": "none"}, "notes_on_the_results": {"notes": ["Every transition is moved up by 1.40 eV, which makes the least direct gap 2.94 eV, as in HSE06. The band gap in HSE06 is 1.66 eV, and without phonons nothing is absorbed between the two.", "The transition across r²SCAN's least direct gap, at Γ, is weak: its Kane energy 2|p|²/m is 0.57 eV, as a mean over polarisations (0.86 across c and 0.00 along c). That is summed over the 2 transitions within about 0.03 eV of the lowest. The first transition at that point whose mean Kane energy is 1 eV or more lies 1.37 eV higher.", "Some polarisation reaches 1 per μm at 2.97 eV, and at 3.48 eV all of them do, a spread of 0.51 eV. By axis, it is first reached at 2.97 eV across c and 3.48 eV along c.", "Up to 10 eV, the mean ε₂, smoothed by 0.1 eV, has peaks of 5.6 at 4.4 eV, 7.0 at 5.5 eV, 8.1 at 6.8 eV and 4.2 at 9.5 eV.", "The mean index rises by 0.1094 from 656 to 486 nm, for an Abbe number of 13.2, which doesn't count, since with phonons the crystal would absorb some of that light across its indirect gap.", "Sunlight (AM1.5G) offers 23.6 mA/cm² above the band gap of 1.66 eV, of which a film 500 nm thick on a mirror, with no reflection at its front, absorbs 1.7 by direct transitions. With only the radiative loss of a perfect absorber with that gap, a film's efficiency would be 2.1%. With so indirect a gap a real film also absorbs with a phonon's help, as silicon does, and could be far more efficient.", "Spin–orbit coupling, which is left out, narrows the least direct gap by 0.44 eV, and may move the onsets by as much. A solar cell's efficiency could be far from this one.", "The remaining notes are on the crystal's structure and ground state.", "Another structure of this formula, one from the Materials Project in space group P2_1/m, lies 92 meV per atom below the crystal."]}, "run_times": {"this_property": ["HSE06 single point with band energies (4 atoms, 196 k-points, bands at 2 k-points): 9 s on 16 vCPUs (Intel Xeon).", "r²SCAN single point with independent-particle optics (4 atoms, 500 k-points, 38 bands, k·p interpolation between the k-points): 26 s on 4 vCPUs (Intel Xeon).", "r²SCAN single point with independent-particle optics (4 atoms, 500 k-points, 1 k-point for the optics, 7 empty bands): 10 s on 4 vCPUs (Intel Xeon).", "Together these used 4.8 vCPU-minutes."]}}